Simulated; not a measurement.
{"formula": "K2BeF4", "space_group": "Pnma", "property": "band gap under pressure", "method": {"name": "r²SCAN, from cells of slightly less and more volume with the shape and atoms relaxed, at 0 K", "program": "dft", "known_error": "In our tests of r²SCAN on nine mostly stiff crystals without moments, the gap's dE/d ln V was on average 1.0 eV from the measured one and its dE/dP 7 meV per GPa, though a soft crystal's error per GPa can be many times that."}, "notes": ["The remaining notes are on the crystal's structure and ground state.", "The gap of a halide in r²SCAN is typically 25 to 35% too narrow, by our tests."], "caution": "The crystal's structure or ground state is in some doubt; see the notes after the results.", "values": {"gap_slope_with_pressure_meV_per_GPa": 182, "gap_slope_with_log_volume_eV": -6.46, "least_direct_gap_slope_with_log_volume_eV": -6.46, "hydrostatic_bulk_modulus_GPa": 35.5}, "structure": {"cell": {"a": 7.286, "b": 5.614, "c": 9.802}, "sites": [["K", "4c", 0.0143, 0.25, 0.1906], ["K", "4c", 0.3424, 0.25, 0.9075], ["Be", "4c", 0.2656, 0.25, 0.5799], ["F", "4c", 0.1919, 0.25, 0.4307], ["F", "4c", 0.4772, 0.25, 0.5856], ["F", "8d", 0.1893, 0.0252, 0.6517]], "relaxed_in": "r²SCAN", "starting_structure": "a measured one from the Crystallography Open Database"}, "ground_state": {"method": "r²SCAN", "program": "dft", "energy_above_hull_meV_per_atom": 0, "band_gap_eV": 8.12, "magnetic_order": "none"}, "notes_on_the_results": {"notes": ["With 2% less and more volume (steps of 0.02 in ln V), and the shape and atoms relaxed, the pressure changes by +0.75 and −0.67 GPa, which is a bulk modulus of 35.5 GPa. Each 1% of volume changes a by 0.24%, b by 0.39% and c by 0.38%.", "The r²SCAN gap changes by +130 meV when squeezed and by −128 meV when stretched, so dE/d ln V is −6.46 eV and dE/dP is 182.0 meV per GPa.", "The gap stays direct, so the least direct gap has nearly the same slope.", "The remaining notes are on the crystal's structure and ground state.", "Learned potentials relaxed some other structures of this formula and put them higher, and DFT didn't calculate them, so one may still be lower."]}, "run_times": {"this_property": ["r²SCAN relaxation in a fixed cell, 6 runs (28 atoms, 96 k-points): from 10 s (2 steps) to 22 s (4 steps) on 16 vCPUs (AMD EPYC), summing to 96 s.", "r²SCAN single point with band energies, 3 runs (28 atoms, 24 k-points, bands at 28 k-points): 6 to 9 s each on 16 vCPUs (AMD EPYC), summing to 24 s.", "Together these used 32 vCPU-minutes."]}}